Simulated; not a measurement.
{"formula": "AgIn3Sn2S8", "space_group": "R3m", "property": "orbital make-up of the electronic states", "method": {"name": "r²SCAN, with Löwdin's projections of the states", "program": "our DFT code", "known_error": "In our tests on 61 crystals, our DFT code and VASP agreed within 0.05 eV on a centre and 1 point on a share nine times in ten, but another choice of orbitals often changes a share by 10 to 60% of itself, and typically moves a centre by 0.1 eV, or by 0.3 for an early metal's d and 0.7 for a metal's p."}, "notes": ["Our DFT code projects the states on free atoms' orbitals, made orthogonal by Löwdin's method, and our own script averages over energy, so counts and shares are approximate.", "A shell's centre is the mean energy of the middle 80% of its filled states, over all its element's atoms, and its marks are the means around their 10% and 90% points. Its count includes its share of the bonds, so a formally empty shell has one too.", "Energies are from the Fermi level, and states are counted down to −12 eV, or −17 for In 5s, In 5p, Sn 5s, Sn 5p and S 3p. A shell may have gaps between its marks, so its centre is a mean and needn't be a level. Weight in a distant band can pull a mark far out, and the centre too.", "Densities of states are of both spins, and are converged to about 5%, except beside narrow peaks and in dips. Those at the Fermi level are averaged over about 0.1 eV, so beside a steep edge they take in its tail.", "The rest of the states lies in shells that aren't named, such as most elements' outer s, or in no orbital, as between the atoms. Most metals' empty p shells aren't projected on, so their neighbours' counts and shares take in part of that weight.", "These states are calculated without spin–orbit coupling, which would split In 5p and Sn 5p.", "The remaining notes are on the crystal's structure and ground state.", "r²SCAN puts Cu's and Ag's filled d levels too high, so such a compound's gap is typically 0.6 to 1.1 eV too narrow, and can close."], "structure": {"cell": {"a": 7.982, "c": 18.152}, "sites": [["Ag", "3a", 0, 0, 0], ["In", "9b", 0.1631, 0.8369, 0.2139], ["Sn", "3a", 0, 0, 0.3745], ["Sn", "3a", 0, 0, 0.7734], ["S", "3a", 0, 0, 0.1386], ["S", "3a", 0, 0, 0.6276], ["S", "9b", 0.143, 0.857, 0.4636], ["S", "9b", 0.1791, 0.8209, 0.9603]], "relaxed_in": "r²SCAN", "starting_structure": "a calculated one from the Alexandria database"}, "values": {"filled_shells": {"Ag 4d": {"electrons_per_atom": 9.8, "centre_eV": -3.8, "lower_mark_eV": -5.0, "upper_mark_eV": -2.0}, "In 5s": {"electrons_per_atom": 0.9, "centre_eV": -6.99, "lower_mark_eV": -13.4, "upper_mark_eV": -4.6}, "In 5p": {"electrons_per_atom": 1.5, "centre_eV": null, "lower_mark_eV": null, "upper_mark_eV": -2.8}, "Sn 5s": {"electrons_per_atom": 1.5, "centre_eV": -7.04, "lower_mark_eV": -12.6, "upper_mark_eV": -0.7}, "Sn 5p": {"electrons_per_atom": 1.8, "centre_eV": null, "lower_mark_eV": null, "upper_mark_eV": -2.3}, "S 3p": {"electrons_per_atom": 4.7, "centre_eV": -3.58, "lower_mark_eV": -6.4, "upper_mark_eV": -1.7}}, "states_at_the_fermi_level_per_eV_per_atom": 0.05, "mean_states_per_eV_per_atom_in_ranges_from_the_fermi_level": {"−1.5 to 0 eV": 0.19, "−0.3 to 0 eV": 0.13, "0 to 0.3 eV": 0.027, "0 to 1.5 eV": 0.17}, "shares_at_the_fermi_level_percent": {"S 3p": 57, "Sn 5s": 27, "Sn 5p": 7, "In 5s": 1, "In 5p": 1, "Ag 4d": 1, "the rest": 6}, "states_at_the_fermi_level_per_eV_per_atom_of_its_element": {"Ag 4d": 0.005, "In 5s": 0.003, "In 5p": 0.002, "Sn 5s": 0.094, "Sn 5p": 0.026, "S 3p": 0.05}}, "ground_state": {"method": "r²SCAN", "program": "our DFT code", "energy_above_hull_meV_per_atom": 57, "magnetic_order": "none"}, "notes_on_the_results": {"notes": ["Part of In 5p lies far down, among the s bands, which pull its lower mark down to −14.1 eV, and can pull its centre too, which comes out at −7.06 eV, so neither is given as a value.", "Part of Sn 5p lies far down, among the s bands, which pull its lower mark down to −13.8 eV, and can pull its centre too, which comes out at −6.10 eV, so neither is given as a value.", "Within 1.5 eV of the Fermi level the density of states, per eV and atom and averaged over about 0.1 eV, is highest (0.51) at the lower end of that range. Within 1.5 eV of the Fermi level it is lowest (0.027) at +0.15 eV."]}, "run_times": {"this_property": ["Our DFT code, r²SCAN single point with density of states (14 atoms, 6×6×6 k-mesh, 10×10×10 k-mesh for the density of states): 36 s on 16 vCPUs (AMD EPYC)."]}}